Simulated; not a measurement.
{"series": "Guests in place of Pt at 1.0 and 4.0 Å in PtSi(011)", "what_changes": "the guest", "about": "These values are gathered from the members' own records, and the series may have further members that aren't given here. A pair of members is compared in the methods that have both. The methods disagree on it if two put it in opposite orders, each by more than any stated margin, and it's otherwise too close to tell if one is within that margin. Signs are counted likewise. A percentage is null where the mean size is within the margin. Agreement between methods doesn't show that they're right.", "quantities": [{"quantity": "the formation energy at the inner site, in eV", "methods_and_checks": ["Plane-wave PAW DFT in VASP 6.6.1, with its usual datasets at 450 eV. rev-vdW-DF2 made the structures, from the proposals of the learned potential PET-MAD. RPBE, BEEF-vdW and r²SCAN+rVV10 are single points on those, with all lengths scaled to each one's own lattice. The face is an ideal one, in a small cell with no other defect, and energies are electronic unless they say otherwise. The outer site is that element's outermost, and the inner one the deepest that was calculated on the same sublattice, each with its depth under the face's outermost atoms. B, C, N, O, P, S, the halogens, Ga, As, In and Sb are counted from their hydrides less H2, H from H2, Mn from its free atom, and the rest from their solids. Our check against measurements, mostly quoted ones, had only lone atoms in pure metals, with no halogen and only two on a lattice site. It added the interstitials' zero-point energies. For the deepest H's energy against the enthalpy of solution in the bulk, in 14 cases (H), rev-vdW-DF2 was off by a mean 0.11 eV (24% of their mean size), and by 21% in the changes between them, which met our mark. The first figure is 42% in RPBE, 52% in BEEF-vdW and 23% in r²SCAN+rVV10. For the face's state against the deepest, beside the enthalpy of segregation, in 15 cases (C, S, Si and H), rev-vdW-DF2 was off by a mean 0.29 eV (23% of their mean size), and by 56% in the changes between them, which missed our mark. The first figure is 25% in RPBE, 25% in BEEF-vdW and 30% in r²SCAN+rVV10. Those on a lattice site were off by 0.70 eV (50%) and 0.75 eV (79%), against measurements that we had marked beforehand as weak."], "members": [{"member": "H", "note": "At 1.0 Å the guest lies 2.0 Å off the site, at the side of the vacancy, whose own cost these energies include. At 4.0 Å the guest lies 1.1 Å off the site, at the side of the vacancy, whose own cost these energies include. The state at 1.0 Å isn't the lowest that was found. A structure with the guest over 2.4 Å from the site lies 0.55 eV lower, in rev-vdW-DF2 on the structures' mesh, and such structures weren't sought for themselves.", "rev-vdW-DF2": 2.19, "RPBE": 2.31, "BEEF-vdW": 2.35, "r²SCAN+rVV10": 2.37}, {"member": "B", "note": "At 4.0 Å the guest lies 0.9 Å off the site, beside or over the vacancy, rather than in it. The state at 1.0 Å has one of the film's atoms 1.3 Å off its site, so its energy includes that rearrangement.", "rev-vdW-DF2": 1.41, "RPBE": 1.65, "BEEF-vdW": 1.56, "r²SCAN+rVV10": 1.62}, {"member": "C", "note": "At 1.0 Å the guest lies 0.9 Å off the site, beside or over the vacancy, rather than in it. At 4.0 Å the guest lies 1.1 Å off the site, beside or over the vacancy, rather than in it.", "rev-vdW-DF2": 3.84, "RPBE": 4.21, "BEEF-vdW": 3.93, "r²SCAN+rVV10": 4.16}, {"member": "N", "note": "At 1.0 Å the guest lies 1.9 Å off the site, beside or over the vacancy, rather than in it. At 4.0 Å the guest lies 1.2 Å off the site, beside or over the vacancy, rather than in it.", "rev-vdW-DF2": 2.03, "RPBE": 2.53, "BEEF-vdW": 2.16, "r²SCAN+rVV10": 2.23}, {"member": "O", "note": "At 1.0 Å the guest lies 1.7 Å off the site, beside or over the vacancy, rather than in it. At 4.0 Å the guest lies 1.1 Å off the site, beside or over the vacancy, rather than in it.", "rev-vdW-DF2": 1.09, "RPBE": 1.63, "BEEF-vdW": 1.32, "r²SCAN+rVV10": 1.18}, {"member": "F", "note": "At 4.0 Å the guest lies 1.1 Å off the site, beside or over the vacancy, rather than in it.", "rev-vdW-DF2": 2.11, "RPBE": 2.56, "BEEF-vdW": 2.31, "r²SCAN+rVV10": 2.27}, {"member": "Mg", "note": "At 1.0 Å the guest lies 1.4 Å off the site, beside or over the vacancy, rather than in it.", "rev-vdW-DF2": 1.54, "RPBE": 1.64, "BEEF-vdW": 1.57, "r²SCAN+rVV10": 1.76}, {"member": "Al", "note": "At 1.0 Å the guest lies 1.0 Å off the site, beside or over the vacancy, rather than in it.", "rev-vdW-DF2": 1.78, "RPBE": 1.82, "BEEF-vdW": 1.76, "r²SCAN+rVV10": 2.01}, {"member": "Si", "note": "At 1.0 Å the guest lies 1.1 Å off the site, beside or over the vacancy, rather than in it.", "rev-vdW-DF2": 2.74, "RPBE": 2.72, "BEEF-vdW": 2.7, "r²SCAN+rVV10": 3.11}, {"member": "P", "note": "At 1.0 Å the guest lies 1.8 Å off the site, beside or over the vacancy, rather than in it.", "rev-vdW-DF2": 2.26, "RPBE": 2.71, "BEEF-vdW": 2.37, "r²SCAN+rVV10": 2.72}, {"member": "S", "note": "At 1.0 Å the guest lies 2.2 Å off the site, beside or over the vacancy, rather than in it.", "rev-vdW-DF2": 2.76, "RPBE": 3.32, "BEEF-vdW": 2.96, "r²SCAN+rVV10": 3.25}, {"member": "Cl", "note": "At 4.0 Å the guest lies 0.8 Å off the site, beside or over the vacancy, rather than in it. The state at 4.0 Å isn't the lowest that was found. A structure with one of the film's atoms moved by over 1.5 Å lies 0.59 eV lower, in rev-vdW-DF2 on the structures' mesh, and such structures weren't sought for themselves.", "rev-vdW-DF2": 4.42, "RPBE": 4.92, "BEEF-vdW": 4.59, "r²SCAN+rVV10": 4.92}, {"member": "Sc", "note": "At 1.0 Å the guest lies 0.8 Å off the site, beside or over the vacancy, rather than in it.", "RPBE": 0.5}, {"member": "Ti"}, {"member": "Ni"}, {"member": "Cu", "rev-vdW-DF2": 1.4, "RPBE": 1.44, "BEEF-vdW": 1.4, "r²SCAN+rVV10": 1.56}, {"member": "Zn", "note": "At 1.0 Å the guest lies 1.1 Å off the site, beside or over the vacancy, rather than in it.", "rev-vdW-DF2": 2.04, "RPBE": 2.09, "BEEF-vdW": 2.04, "r²SCAN+rVV10": 2.22}, {"member": "Ga", "note": "At 1.0 Å the guest lies 1.2 Å off the site, beside or over the vacancy, rather than in it.", "rev-vdW-DF2": 1.01, "RPBE": 1.38, "BEEF-vdW": 1.15, "r²SCAN+rVV10": 1.22}, {"member": "Ge", "note": "At 1.0 Å the guest lies 1.6 Å off the site, beside or over the vacancy, rather than in it.", "rev-vdW-DF2": 3.08, "RPBE": 3.11, "BEEF-vdW": 3.09, "r²SCAN+rVV10": 3.5}, {"member": "As", "note": "At 1.0 Å the guest lies 2.0 Å off the site, beside or over the vacancy, rather than in it.", "rev-vdW-DF2": 2.28, "RPBE": 2.76, "BEEF-vdW": 2.38, "r²SCAN+rVV10": 2.87}, {"member": "Br", "note": "The state at 4.0 Å isn't the lowest that was found. A structure with one of the film's atoms moved by over 1.5 Å lies 1.10 eV lower, in rev-vdW-DF2 on the structures' mesh, and such structures weren't sought for themselves.", "rev-vdW-DF2": 5.09, "RPBE": 5.65, "BEEF-vdW": 5.3, "r²SCAN+rVV10": 5.78}, {"member": "Zr"}, {"member": "Nb", "rev-vdW-DF2": 0.8}, {"member": "Mo"}, {"member": "Ru"}, {"member": "Rh"}, {"member": "Pd"}, {"member": "Ag", "note": "At 1.0 Å the guest lies 1.3 Å off the site, beside or over the vacancy, rather than in it.", "rev-vdW-DF2": 2.07, "RPBE": 2.2, "BEEF-vdW": 2.22, "r²SCAN+rVV10": 2.34}, {"member": "Sn", "note": "At 1.0 Å the guest lies 1.9 Å off the site, beside or over the vacancy, rather than in it. The state at 4.0 Å isn't the lowest that was found. A structure with one of the film's atoms moved by over 1.5 Å lies 0.90 eV lower, in rev-vdW-DF2 on the structures' mesh, and such structures weren't sought for themselves.", "rev-vdW-DF2": 3.73, "RPBE": 3.8, "BEEF-vdW": 3.75, "r²SCAN+rVV10": 4.14}, {"member": "Sb", "note": "At 1.0 Å the guest lies 1.8 Å off the site, beside or over the vacancy, rather than in it. The state at 4.0 Å isn't the lowest that was found. A structure with one of the film's atoms moved by over 1.5 Å lies 0.88 eV lower, in rev-vdW-DF2 on the structures' mesh, and such structures weren't sought for themselves.", "rev-vdW-DF2": 2.67, "RPBE": 3.11, "BEEF-vdW": 2.73, "r²SCAN+rVV10": 3.24}, {"member": "I", "note": "The state at 4.0 Å has a whole plane of the film shifted sideways by 0.3 Å, so its energy may depend on the slab's size. The state at 4.0 Å isn't the lowest that was found. A structure with one of the film's atoms moved by over 1.5 Å lies 1.25 eV lower, in rev-vdW-DF2 on the structures' mesh, and such structures weren't sought for themselves.", "rev-vdW-DF2": 5.62, "RPBE": 6.19, "BEEF-vdW": 5.83, "r²SCAN+rVV10": 6.41}, {"member": "Hf"}, {"member": "Ta", "rev-vdW-DF2": 1.12, "RPBE": 1.15, "BEEF-vdW": 1.07, "r²SCAN+rVV10": 1.18}, {"member": "W", "rev-vdW-DF2": 1.48, "RPBE": 1.5, "BEEF-vdW": 1.42, "r²SCAN+rVV10": 1.58}]}, {"quantity": "the energy at the outer site over that at the inner, in eV", "methods_and_checks": ["Plane-wave PAW DFT in VASP 6.6.1, with its usual datasets at 450 eV. rev-vdW-DF2 made the structures, from the proposals of the learned potential PET-MAD. RPBE, BEEF-vdW and r²SCAN+rVV10 are single points on those, with all lengths scaled to each one's own lattice. The face is an ideal one, in a small cell with no other defect, and energies are electronic unless they say otherwise. The outer site is that element's outermost, and the inner one the deepest that was calculated on the same sublattice, each with its depth under the face's outermost atoms. B, C, N, O, P, S, the halogens, Ga, As, In and Sb are counted from their hydrides less H2, H from H2, Mn from its free atom, and the rest from their solids. Our check against measurements, mostly quoted ones, had only lone atoms in pure metals, with no halogen and only two on a lattice site. It added the interstitials' zero-point energies. For the deepest H's energy against the enthalpy of solution in the bulk, in 14 cases (H), rev-vdW-DF2 was off by a mean 0.11 eV (24% of their mean size), and by 21% in the changes between them, which met our mark. The first figure is 42% in RPBE, 52% in BEEF-vdW and 23% in r²SCAN+rVV10. For the face's state against the deepest, beside the enthalpy of segregation, in 15 cases (C, S, Si and H), rev-vdW-DF2 was off by a mean 0.29 eV (23% of their mean size), and by 56% in the changes between them, which missed our mark. The first figure is 25% in RPBE, 25% in BEEF-vdW and 30% in r²SCAN+rVV10. Those on a lattice site were off by 0.70 eV (50%) and 0.75 eV (79%), against measurements that we had marked beforehand as weak."], "members": [{"member": "H", "note": "At 1.0 Å the guest lies 2.0 Å off the site, at the side of the vacancy, whose own cost these energies include. At 4.0 Å the guest lies 1.1 Å off the site, at the side of the vacancy, whose own cost these energies include. The state at 1.0 Å isn't the lowest that was found. A structure with the guest over 2.4 Å from the site lies 0.55 eV lower, in rev-vdW-DF2 on the structures' mesh, and such structures weren't sought for themselves.", "rev-vdW-DF2": -0.39, "BEEF-vdW": -0.41, "r²SCAN+rVV10": -0.45}, {"member": "B", "note": "At 4.0 Å the guest lies 0.9 Å off the site, beside or over the vacancy, rather than in it. The state at 1.0 Å has one of the film's atoms 1.3 Å off its site, so its energy includes that rearrangement.", "rev-vdW-DF2": -0.12, "RPBE": -0.11, "BEEF-vdW": -0.12, "r²SCAN+rVV10": -0.12}, {"member": "C", "note": "At 1.0 Å the guest lies 0.9 Å off the site, beside or over the vacancy, rather than in it. At 4.0 Å the guest lies 1.1 Å off the site, beside or over the vacancy, rather than in it.", "rev-vdW-DF2": 0.07, "RPBE": 0.14, "BEEF-vdW": 0.02, "r²SCAN+rVV10": 0.08}, {"member": "N", "note": "At 1.0 Å the guest lies 1.9 Å off the site, beside or over the vacancy, rather than in it. At 4.0 Å the guest lies 1.2 Å off the site, beside or over the vacancy, rather than in it.", "rev-vdW-DF2": 0.09, "RPBE": -0.12, "BEEF-vdW": -0.08, "r²SCAN+rVV10": 0.01}, {"member": "O", "note": "At 1.0 Å the guest lies 1.7 Å off the site, beside or over the vacancy, rather than in it. At 4.0 Å the guest lies 1.1 Å off the site, beside or over the vacancy, rather than in it.", "r²SCAN+rVV10": -0.76}, {"member": "Mg", "note": "At 1.0 Å the guest lies 1.4 Å off the site, beside or over the vacancy, rather than in it.", "rev-vdW-DF2": -0.92, "RPBE": -0.71, "BEEF-vdW": -0.76, "r²SCAN+rVV10": -1.02}, {"member": "Al", "note": "At 1.0 Å the guest lies 1.0 Å off the site, beside or over the vacancy, rather than in it.", "rev-vdW-DF2": -0.61, "RPBE": -0.4, "BEEF-vdW": -0.41, "r²SCAN+rVV10": -0.62}, {"member": "Si", "note": "At 1.0 Å the guest lies 1.1 Å off the site, beside or over the vacancy, rather than in it.", "rev-vdW-DF2": -0.71, "RPBE": -0.5, "BEEF-vdW": -0.5, "r²SCAN+rVV10": -0.78}, {"member": "P", "note": "At 1.0 Å the guest lies 1.8 Å off the site, beside or over the vacancy, rather than in it.", "rev-vdW-DF2": -1.16, "RPBE": -1.12, "BEEF-vdW": -1.12, "r²SCAN+rVV10": -1.35}, {"member": "S", "note": "At 1.0 Å the guest lies 2.2 Å off the site, beside or over the vacancy, rather than in it.", "rev-vdW-DF2": -2.45, "RPBE": -2.6, "BEEF-vdW": -2.6, "r²SCAN+rVV10": -2.87}, {"member": "Sc", "note": "At 1.0 Å the guest lies 0.8 Å off the site, beside or over the vacancy, rather than in it.", "rev-vdW-DF2": -0.45, "RPBE": -0.4, "BEEF-vdW": -0.39, "r²SCAN+rVV10": -0.63}, {"member": "Ti", "RPBE": 0.34, "BEEF-vdW": 0.34}, {"member": "Ni", "RPBE": 0.24}, {"member": "Cu", "rev-vdW-DF2": 0.02, "RPBE": 0.06, "BEEF-vdW": 0.02, "r²SCAN+rVV10": 0.04}, {"member": "Zn", "note": "At 1.0 Å the guest lies 1.1 Å off the site, beside or over the vacancy, rather than in it.", "RPBE": -0.6, "BEEF-vdW": -0.66, "r²SCAN+rVV10": -0.66}, {"member": "Ga", "note": "At 1.0 Å the guest lies 1.2 Å off the site, beside or over the vacancy, rather than in it.", "rev-vdW-DF2": -1.21, "RPBE": -1.08, "BEEF-vdW": -1.15, "r²SCAN+rVV10": -1.2}, {"member": "Ge", "note": "At 1.0 Å the guest lies 1.6 Å off the site, beside or over the vacancy, rather than in it.", "rev-vdW-DF2": -1.49, "RPBE": -1.33, "BEEF-vdW": -1.43, "r²SCAN+rVV10": -1.56}, {"member": "As", "note": "At 1.0 Å the guest lies 2.0 Å off the site, beside or over the vacancy, rather than in it.", "rev-vdW-DF2": -1.76, "RPBE": -1.71, "BEEF-vdW": -1.73, "r²SCAN+rVV10": -2.05}, {"member": "Zr", "RPBE": -0.08, "BEEF-vdW": -0.08}, {"member": "Nb", "rev-vdW-DF2": 0.38, "RPBE": 0.4, "r²SCAN+rVV10": 0.3}, {"member": "Mo", "r²SCAN+rVV10": 0.5}, {"member": "Ru", "rev-vdW-DF2": 0.45, "BEEF-vdW": 0.44, "r²SCAN+rVV10": 0.46}, {"member": "Rh", "rev-vdW-DF2": 0.27, "r²SCAN+rVV10": 0.28}, {"member": "Pd", "rev-vdW-DF2": 0.08, "RPBE": 0.08, "BEEF-vdW": 0.08, "r²SCAN+rVV10": 0.09}, {"member": "Ag", "note": "At 1.0 Å the guest lies 1.3 Å off the site, beside or over the vacancy, rather than in it.", "RPBE": -0.46, "BEEF-vdW": -0.52, "r²SCAN+rVV10": -0.41}, {"member": "Sn", "note": "At 1.0 Å the guest lies 1.9 Å off the site, beside or over the vacancy, rather than in it. The state at 4.0 Å isn't the lowest that was found. A structure with one of the film's atoms moved by over 1.5 Å lies 0.90 eV lower, in rev-vdW-DF2 on the structures' mesh, and such structures weren't sought for themselves.", "rev-vdW-DF2": -2.7, "RPBE": -2.52, "BEEF-vdW": -2.62, "r²SCAN+rVV10": -2.84}, {"member": "Sb", "note": "At 1.0 Å the guest lies 1.8 Å off the site, beside or over the vacancy, rather than in it. The state at 4.0 Å isn't the lowest that was found. A structure with one of the film's atoms moved by over 1.5 Å lies 0.88 eV lower, in rev-vdW-DF2 on the structures' mesh, and such structures weren't sought for themselves.", "rev-vdW-DF2": -2.95, "RPBE": -2.74, "BEEF-vdW": -2.8, "r²SCAN+rVV10": -3.26}, {"member": "Hf", "rev-vdW-DF2": 0.06, "RPBE": 0.11, "BEEF-vdW": 0.13, "r²SCAN+rVV10": -0.04}, {"member": "Ta", "rev-vdW-DF2": 0.48}, {"member": "W", "rev-vdW-DF2": 0.61, "RPBE": 0.62, "BEEF-vdW": 0.65, "r²SCAN+rVV10": 0.59}]}]}